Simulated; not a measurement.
{"formula": "Li2ZnGe", "space_group": "F-43m", "property": "the band gap in LAK, TASK, mTASK or HLE17, semilocal stand-ins for a hybrid", "method": {"name": "a meta-GGA made for gaps, starting from the crystal as relaxed in r²SCAN", "program": "VASP 6.6.1", "settings": {"functional": "mTASK"}, "run_in": "mTASK", "in_general": "Each meta-GGA is self-consistent on the ground state's structure and magnetic order, without spin–orbit coupling. In our tests against measured gaps, mean errors for s–p semiconductors and wide-gap insulators were: TASK +0.1 and −0.5 eV, mTASK +0.4 and +0.5, LAK −0.2 and −2.4, HLE17 −0.3 and −1.7, and r²SCAN −0.6 and −2.5. All were low for oxides with empty d shells, and TASK averaged −0.7 in oxides and fluorides. VASP gives the levels, and our own scripts find the band edges. Any check in GPAW calls Libxc through a wrapper of our own for LAK and HLE17, and makes some of its PAW files afresh."}, "values": {"band_gap_in_mTASK_in_eV": 1.01, "excess_of_the_least_direct_gap_over_the_band_gap_in_mTASK_in_eV": 0.6}, "structure": {"cell": {"a": 6.099}, "sites": [["Li", "4a", 0, 0, 0], ["Li", "4c", 0.25, 0.25, 0.25], ["Zn", "4b", 0.5, 0.5, 0.5], ["Ge", "4d", 0.75, 0.75, 0.75]], "relaxed_in": "r²SCAN", "starting_structure": "a measured one from the Crystallography Open Database"}, "notes_on_the_results": {"notes": ["Band gap in mTASK, by VASP, on the structure that r²SCAN gave: 1.01 eV, indirect, from Γ to X. The least direct gap is 1.61 eV, at Γ.", "Band gap in r²SCAN itself, by our DFT code in the ground state: 0.29 eV, indirect, from Γ to X."]}, "run_times": {"this_calculation": ["VASP, mTASK ground state and band-edge search (4 atoms, 7×7×7 k-mesh): 47 s on 16 vCPUs (AMD EPYC)."]}}